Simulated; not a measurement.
{"material": "amorphous As₁₀Te₇₈Se₁₂", "family": "selector and phase-change alloys", "design": {"base": "Te", "second": "As", "second_percent": 10, "third": "Se", "third_percent": 12, "fourth": null, "fourth_percent": 0}, "nominal_atomic_percent": {"As": 10.0, "Se": 12.0, "Te": 78.0}, "method": "One cell of this glass. A learned potential (a NEP) made a melt of about 100 atoms at 1400 K. The DFT code then cooled it on r²SCAN+rVV10's own forces, from 1200 to 300 K at 14 K/ps under 0.3 GPa, at Γ, with large-core PAW datasets, a cutoff of 300 eV, a smearing of 0.15 eV, steps of 10 fs and a loose convergence of the electrons. It then relaxed the atoms and the volume at 0 K, with its usual datasets. One cell's values scatter about the glass's. The load was chosen to bring six trial glasses near their measured densities when a learned potential cooled them. So fast a quench leaves more disorder than a real glass has, and the composition may really crystallise or unmix. The DFT code calculated the cells in r²SCAN+rVV10 at Γ, without spin. A cell counts as relaxed if no force is over 0.15 eV/Å. A learned potential proposes how the ions follow a strain or a field, and directions in which it slides are pinned. That can leave one cell's modulus a fifth too high. The moduli are Voigt's averages, an upper bound. Neighbours are counted within 0.4 Å of the sum of their covalent radii but not across four-membered rings, and their means are over the atoms. The mean bond length averages each kind of bond's median. The formation energy is from the elements' crystals, in the same build and at the same cutoff but on their own k-meshes, with no correction. The electrons' responses are plain r²SCAN's. ε∞ and the Born charges are by perturbation theory, on a shifted 2×2×2 mesh. The spectrum is the DFT code's, of independent electrons on a 2×2×2 mesh, with the empty bands raised by HSE06's shift. Tauc's line is fitted where α is 100,000 to 400,000 per cm. The index is at 1550 nm, from that spectrum alone. The index leaves out the defects' absorption, below the Tauc gap or under 0.25 eV in r²SCAN. From that cut up to the foot of the range of Tauc's fit, or to 0.2 eV above the cut if that is higher, ε₂ is capped by a curve of Tauc's form, (1 − cut/E)², which is scaled to meet the spectrum there, so that ε₂ falls to zero with no step. That shape is a choice. The cut, and the share of ε₂ that the cap keeps, are the whole glass's. A nearly gapless cell's index can be a fifth from the others'. In plain r²SCAN this cell's gap is 0.36 eV at Γ, but 0.19 eV on the spectrum's mesh, so a gap at Γ overstates its band gap.", "check_against_measurements": "None of these values has been checked against measurements.", "atoms_in_the_cell": {"As": 10, "Se": 12, "Te": 78}, "density_g_per_cm3": 5.395, "youngs_modulus_gpa": null, "mean_coordination": 2.18, "mean_bond_length_angstrom": 2.713, "formation_energy_ev_per_atom": 0.102, "refractive_index": 4.036, "tauc_gap_ev": 0.897, "bulk_modulus_gpa": null, "shear_modulus_gpa": null, "hse06_gap_between_levels_at_gamma_ev": 0.528, "failures": ["It gave no response to a field. Its gap in r²SCAN is under 0.25 eV, at Γ or on a 2×2×2 mesh, which is too narrow for a response to a field."], "structure_relaxed_by_dft": {"cubic_cell_side_angstrom": 15.306, "positions_angstrom": {"As": [[8.41, 0.033, 0.897], [2.433, 7.445, 13.046], [4.24, 10.096, 6.657], [9.394, 13.778, 9.505], [11.419, 11.451, 11.068], [8.905, 11.599, 8.382], [11.285, 9.062, 5.544], [10.803, 12.532, 4.664], [12.494, 2.445, 7.01], [3.687, 13.779, 7.376]], "Se": [[11.885, 14.821, 12.905], [6.119, 7.054, 0.015], [4.397, 7.257, 11.648], [2.462, 11.708, 7.394], [9.467, 10.236, 10.356], [7.005, 9.11, 6.944], [6.513, 12.017, 8.898], [13.805, 11.497, 3.237], [2.987, 2.21, 12.35], [10.114, 8.02, 7.406], [13.665, 1.47, 0.047], [4.637, 14.464, 12.668]], "Te": [[8.258, 6.278, 9.894], [14.333, 8.897, 8.355], [2.68, 11.475, 3.482], [2.472, 12.855, 15.206], [13.35, 14.441, 10.843], [7.988, 9.714, 3.645], [10.665, 14.059, 1.298], [7.668, 3.639, 10.308], [6.057, 5.848, 13.084], [6.277, 6.753, 6.663], [2.219, 7.378, 1.442], [9.302, 4.917, 13.906], [4.201, 4.368, 9.513], [8.221, 12.239, 4.825], [0.97, 8.987, 11.516], [3.047, 15.117, 5.154], [3.444, 4.667, 5.75], [7.851, 15.082, 7.809], [11.663, 14.547, 8.387], [5.763, 15.275, 4.573], [0.596, 14.077, 1.5], [6.742, 11.981, 0.231], [10.001, 5.564, 6.611], [12.011, 3.546, 10.558], [6.082, 2.256, 14.079], [14.493, 3.899, 4.165], [15.091, 2.12, 6.665], [0.702, 2.655, 11.467], [7.973, 5.97, 4.615], [0.333, 11.609, 5.017], [15.021, 14.707, 5.695], [9.193, 2.376, 1.736], [2.072, 11.516, 11.207], [13.802, 5.772, 2.049], [2.027, 15.051, 9.008], [4.577, 5.788, 1.632], [12.475, 11.16, 14.974], [8.418, 0.703, 13.575], [9.906, 2.151, 9.372], [6.045, 0.533, 9.93], [13.514, 5.556, 14.143], [11.096, 6.087, 2.715], [11.808, 11.314, 6.837], [1.486, 4.577, 9.447], [3.379, 3.913, 14.331], [11.892, 3.3, 14.196], [12.747, 4.813, 8.157], [13.596, 7.85, 5.937], [4.598, 2.022, 8.066], [5.738, 10.21, 2.087], [4.465, 0.028, 15.043], [7.997, 10.087, 13.924], [1.028, 3.058, 0.294], [3.384, 8.186, 8.27], [10.114, 7.583, 0.625], [1.692, 6.604, 6.747], [15.116, 13.596, 8.282], [11.593, 3.327, 4.694], [10.297, 10.254, 1.501], [0.746, 13.084, 12.999], [6.495, 2.968, 2.089], [14.288, 5.945, 11.47], [6.416, 2.652, 4.87], [12.468, 7.668, 10.11], [9.786, 6.975, 12.183], [14.693, 9.43, 0.051], [6.046, 9.686, 9.873], [3.239, 8.989, 4.468], [14.106, 8.943, 2.704], [2.083, 4.333, 3.328], [12.335, 0.84, 2.095], [7.052, 13.559, 12.546], [3.11, 9.191, 14.9], [12.527, 9.579, 12.624], [1.792, 1.152, 2.217], [10.313, 12.746, 13.089], [10.336, 14.933, 5.586], [5.649, 10.716, 12.469]]}}, "notes_on_the_results": {"why_null": "Values of youngs_modulus_gpa, bulk_modulus_gpa and shear_modulus_gpa that aren't known to be sound are left out."}, "run_times": ["melt and quench on a learned NEP in LAMMPS, and an anneal on PET-MAD-S 1.6, of which only 4 hot melts are used here, 6 runs (100 atoms): 815 to 1,705 s each on 4 vCPUs (AMD EPYC, Intel Xeon).", "r²SCAN+rVV10 dynamics in the DFT code, for one of a quench's four stages, 16 runs (100 atoms): 169 to 260 s each on one H100.", "r²SCAN+rVV10 relaxation, 4 runs (100 atoms): 219 to 594 s each on 8 vCPUs (Intel Xeon).", "r²SCAN optical spectrum and HSE06 levels in the DFT code, 4 runs (100 atoms): 185 to 195 s each on 16 vCPUs (AMD EPYC, Intel Xeon).", "r²SCAN+rVV10 elastic constants in the DFT code, with the ions' moves proposed by the learned potential PET-MAD-S 1.6, 4 runs (100 atoms): 253 to 515 s each on 16 vCPUs (AMD EPYC, Intel Xeon).", "r²SCAN response to a field in the DFT code, 2 runs (100 atoms): 25 to 34 s each on one H100.", "r²SCAN+rVV10 force constants in the DFT code, along moves proposed by the learned potential PET-MAD-S 1.6, 2 runs (100 atoms): 380 to 382 s each on 16 vCPUs (Intel Xeon)."]}